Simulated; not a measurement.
{"formula": "Ta4PtC2", "space_group": "Cmcm", "property": "orbital make-up of the electronic states", "method": {"name": "r²SCAN, with Löwdin's projections of the states", "program": "our DFT code", "known_error": "In our tests on 61 crystals, our DFT code and VASP agreed within 0.05 eV on a centre and 1 point on a share nine times in ten, but another choice of orbitals often changes a share by 10 to 60% of itself, and typically moves a centre by 0.1 eV, or by 0.3 for an early metal's d and 0.7 for a metal's p."}, "notes": ["Our DFT code projects the states on free atoms' orbitals, made orthogonal by Löwdin's method, and our own script averages over energy, so counts and shares are approximate.", "A shell's centre is the mean energy of the middle 80% of its filled states, over all its element's atoms, and its marks are the means around their 10% and 90% points. Its count includes its share of the bonds, so a formally empty shell has one too.", "Energies are from the Fermi level, and states are counted down to −12 eV, or −17 for Ta 5d and C 2p. A shell may have gaps between its marks, so its centre is a mean and needn't be a level. Weight in a distant band can pull a mark far out, and the centre too.", "Densities of states are of both spins, and are converged to about 5%, except beside narrow peaks and in dips. Those at the Fermi level are averaged over about 0.1 eV, so beside a steep edge they take in its tail.", "The rest of the states lies in shells that aren't named, such as most elements' outer s, or in no orbital, as between the atoms. Most metals' empty p shells aren't projected on, so their neighbours' counts and shares take in part of that weight.", "These states are calculated without spin–orbit coupling, which would split Pt 5d and Ta 5d."], "values": {"filled_shells": {"Ta 5d": {"electrons_per_atom": 3.8, "centre_eV": -3.56, "lower_mark_eV": -8.0, "upper_mark_eV": -0.7}, "Pt 5d": {"electrons_per_atom": 8.8, "centre_eV": -4.53, "lower_mark_eV": -5.8, "upper_mark_eV": -2.2}, "C 2p": {"electrons_per_atom": 3.3, "centre_eV": -4.83, "lower_mark_eV": -6.9, "upper_mark_eV": -2.8}}, "states_at_the_fermi_level_per_eV_per_atom": 0.36, "mean_states_per_eV_per_atom_in_ranges_from_the_fermi_level": {"−1.5 to 0 eV": 0.44, "−0.3 to 0 eV": 0.37, "0 to 0.3 eV": 0.36, "0 to 1.5 eV": 0.45}, "shares_at_the_fermi_level_percent": {"Ta 5d": 74, "Pt 5d": 11, "C 2p": 6, "the rest": 9}, "states_at_the_fermi_level_per_eV_per_atom_of_its_element": {"Ta 5d": 0.47, "Pt 5d": 0.28, "C 2p": 0.079}}, "structure": {"cell": {"a": 3.228, "b": 10.763, "c": 11.298}, "sites": [["Ta", "4a", 0, 0, 0], ["Ta", "4c", 0, 0.4145, 0.25], ["Ta", "8f", 0, 0.2605, 0.6046], ["Pt", "4c", 0, 0.1093, 0.25], ["C", "8f", 0, 0.3673, 0.0612]], "relaxed_in": "r²SCAN", "starting_structure": "a calculated one from the Alexandria database"}, "ground_state": {"method": "r²SCAN", "program": "our DFT code", "energy_above_hull_meV_per_atom": 51, "magnetic_order": "none"}, "notes_on_the_results": {"notes": ["Within 1.5 eV of the Fermi level the density of states, per eV and atom and averaged over about 0.1 eV, is highest (0.61) at the upper end of that range. Within 1.5 eV of the Fermi level it is lowest (0.34) at +0.15 eV."]}, "run_times": {"this_property": ["Our DFT code, r²SCAN single point with density of states (14 atoms, 484 k-points, 2,646-point k-mesh for the density of states): 51 s on 16 vCPUs (AMD EPYC)."]}}